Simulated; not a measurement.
{"formula": "PaZrI6", "space_group": "P-31m", "property": "altermagnetism and spin splitting", "method": {"name": "r²SCAN+rVV10", "program": "dft", "known_error": "Its classing of a given order agreed with a second analysis for all 137 antiferromagnets in our tests, so it is as sure as the calculated order and structure."}, "notes": ["The values leave out spin–orbit coupling.", "The remaining notes are on the crystal's structure and ground state.", "Few compounds of Pa have been made, so a missing competing phase is likelier than usual.", "A partly filled 5f shell has several states in r²SCAN, and a calculation can end in one that is up to 0.1 eV per atom above the lowest, with another gap and another ranking of the magnetic orders.", "The moments on protactinium are the spins alone, without the orbital moment, which opposes the spin and is usually as large or larger. The real moments on protactinium, and their order, may be quite different, or they may vanish.", "r²SCAN puts the filled 5f levels of protactinium too high and the empty ones too low, so the real gap may be much wider than r²SCAN's, as it was by 1.5 to 2 eV in our tests of three dioxides.", "With spin–orbit coupling a gap in r²SCAN+rVV10 is usually too narrow, so it needn't be nearer the real one than the gap without.", "r²SCAN+rVV10 can choose the wrong magnetic order, or give one to a crystal that really has none."], "structure": {"cell": {"a": 7.405, "c": 6.937}, "sites": [["Pa", "1a", 0, 0, 0], ["Zr", "1b", 0, 0, 0.5], ["I", "6k", 0.3313, 0, 0.2668]], "relaxed_in": "r²SCAN+rVV10", "starting_structure": "a calculated one from the Alexandria database"}, "values": {"is_altermagnet": false, "largest_spin_moment_within_a_sphere_μB": 1.28}, "ground_state": {"method": "r²SCAN+rVV10", "program": "dft", "energy_above_hull_meV_per_atom": 0, "magnetic_order": "antiferromagnetic"}, "notes_on_the_results": {"notes": ["In the calculated order, spins are opposed in all of the Pa–Pa pairs at 6.94 Å and in 2/3 at 7.40 Å. The real crystal's pattern can be another.", "It isn't an altermagnet, since a translation takes one spin's atoms to the other's, which makes the two spins' bands the same at every k-point. None of the orders that were searched is one.", "The remaining notes are on the crystal's structure and ground state.", "The crystal's relaxation began in space group C2/m with 8 atoms in the primitive cell, and ended within 0.03 Å of the higher symmetry of space group P-31m."]}}